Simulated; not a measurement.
{"formula": "Rb3Y2PuO6", "space_group": "C2/m", "property": "band gap", "method": {"name": "HSE06, without phonons or spin–orbit coupling", "program": "dft", "known_error": "We have no test on such magnets, and in our tests on four magnetic dioxides of actinides HSE06 missed the measured gap by 0.3 eV on average."}, "notes": ["Whether the gap is direct is judged in the zone of the magnetic cell, which is twice as large as the crystal's primitive cell and folds its bands.", "Spin–orbit coupling, which is left out, splits a partly filled f shell, and may change this gap markedly.", "The remaining notes are on the crystal's structure and ground state.", "A partly filled 5f shell has several states in r²SCAN, and a calculation can end in one that is up to 0.1 eV per atom above the lowest, with another gap and another ranking of the magnetic orders.", "r²SCAN puts the filled 5f levels of plutonium too high and the empty ones too low, so the real gap may be much wider than r²SCAN's, as it was by 1.5 to 2 eV in our tests of three dioxides.", "r²SCAN can choose the wrong magnetic order, or give one to a crystal that really has none."], "caution": "The crystal's structure or ground state is in some doubt; see the notes after the results.", "structure": {"cell": {"a": 6.098, "b": 10.614, "c": 6.816, "beta": 107.31}, "sites": [["Rb", "2a", 0, 0, 0], ["Rb", "4g", 0, 0.3331, 0], ["Y", "4h", 0, 0.1671, 0.5], ["Pu", "2d", 0, 0.5, 0.5], ["O", "4i", 0.2178, 0, 0.6766], ["O", "8j", 0.2291, 0.3287, 0.6772]], "relaxed_in": "r²SCAN", "starting_structure": "a calculated one from the Alexandria database"}, "values": {"band_gap_eV": 2.45, "gap_type": "indirect, but nearly direct", "least_direct_gap_eV": 2.47, "band_gap_with_spin_orbit_eV": null}, "ground_state": {"method": "r²SCAN", "program": "dft", "energy_above_hull_meV_per_atom": 11, "band_gap_eV": 0.95, "band_gap_with_spin_orbit_eV": 0.66, "magnetic_order": "antiferromagnetic"}, "notes_on_the_results": {"notes": ["HSE06 with spin–orbit coupling isn't set up here for magnets. The change that the coupling makes in r²SCAN would leave a gap of 2.16 eV, but what it does to this partly filled shell there needn't hold in HSE06.", "The remaining notes are on the crystal's structure and ground state.", "The ground state's moments on plutonium are the spins alone, without the orbital moments that spin–orbit coupling brings. The real moments on plutonium, and their order, may be quite different, or they may vanish."]}, "run_times": {"this_property": ["HSE06 single point with band energies, 2 runs (24 atoms, 18 k-points, bands at 6 k-points, spin-polarised): 6.6 to 15 min each on 16 vCPUs.", "PBEsol+U single point, 2 runs (24 atoms, 8 k-points, spin-polarised): 31 to 43 s each on 4 vCPUs (Intel Xeon).", "PBEsol+U search for the lowest filling of the orbitals (24 atoms, 8 k-points, spin-polarised, light settings): 2.0 min on 4 vCPUs (Intel Xeon).", "Together these used 5.9 vCPU-hours."]}}